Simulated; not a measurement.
{"formula": "SrVTeO6", "space_group": "P-31c", "property": "electronic permittivity and Born charges", "method": {"name": "HSE06 perturbation theory, with the ions held, on the structure from r²SCAN, in its magnetic order and averaged over that order's domains", "program": "dft", "known_error": "In our tests of HSE06 on 15 magnetic insulators, beside four in which it gave no value or didn't finish, the electronic permittivity was typically 6% from the measured one, and no crystal's mean error was much over 10%, except in two compounds of Eu, whose values were 20 and 51% too high."}, "notes": ["The indices and the reflectance, at normal incidence, hold well below the gap and above the vibrations, and the polarisability is by Clausius and Mossotti's relation. A single permittivity is a mean over directions, and the single index and the reflectance follow from the mean electronic permittivity. The principal indices are listed lowest first, and the birefringence is their spread.", "Tensors have x along a and y in the plane of a and b, and a Born tensor is that of the atom at its site's listed position, with a row for each direction of the field.", "The structure's stability wasn't tested in HSE06.", "The values leave out spin–orbit coupling.", "The remaining notes are on the crystal's structure and ground state.", "r²SCAN can choose the wrong magnetic order, or give one to a crystal that really has none."], "caution": "Some of these results are doubtful; see the notes after them.", "values": {"electronic_permittivity": 3.66, "refractive_index": 1.91, "principal_refractive_indices": [1.715, 2.007, 2.007], "birefringence": 0.292, "reflectance_below_the_gap": 0.098, "electronic_polarisability_Å3_per_formula_unit": 13.9, "electronic_permittivity_tensor": [[4.03, 0, 0], [0, 4.03, 0], [0, 0, 2.94]], "born_charges_e": [{"site": "Sr", "mean": 2.73, "tensor": [[2.47, 0.05, 0], [-0.05, 2.47, 0], [0, 0, 3.25]]}, {"site": "V", "mean": 4.32, "tensor": [[5.14, 0, 0], [0, 5.14, 0], [0, 0, 2.69]]}, {"site": "Te", "mean": 4.84, "tensor": [[5.93, 0, 0], [0, 5.93, 0], [0, 0, 2.66]]}, {"site": "O", "mean": -1.98, "tensor": [[-2.81, -0.52, 0.58], [-0.41, -1.7, -0.18], [0.4, -0.31, -1.43]]}]}, "structure": {"cell": {"a": 5.165, "c": 10.699}, "sites": [["Sr", "2b", 0, 0, 0], ["V", "2c", "1/3", "2/3", 0.25], ["Te", "2d", "2/3", "1/3", 0.25], ["O", "12i", 0.0004, 0.3881, 0.6487]], "relaxed_in": "r²SCAN", "starting_structure": "a calculated one from the Alexandria database"}, "ground_state": {"method": "r²SCAN", "program": "dft", "energy_above_hull_meV_per_atom": 22, "magnetic_order": "antiferromagnetic"}, "notes_on_the_results": {"notes": ["Where the gap without exact exchange is narrow or closed, as it is here, HSE06's electronic permittivity can be far off.", "The remaining notes are on the crystal's structure and ground state.", "Without a U, the gap in r²SCAN of a compound with moments on an open d shell can be several times too narrow."]}, "run_times": {"this_property": ["HSE06 single point (36 atoms, 20 k-points, spin-polarised): 3.3 min on 16 vCPUs (Intel Xeon).", "HSE06 DFPT permittivity and Born charges with their ground state (36 atoms, 20 k-points, further k-points of its own for the field's response, spin-polarised): 23 min on 32 vCPUs (Intel Xeon).", "Together these used 13 vCPU-hours."]}}